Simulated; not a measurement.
{"film": "amorphous In–Ga oxide (In:Ga = 1:1)", "defect": "one added H", "method": "Plane-wave PAW DFT in VASP 6.6.1, with the potentials In_d, Ga_d_GW, Zn, O and H, at 450 eV, in a periodic amorphous cell of about 72 metal atoms, made self-consistent at the one k-point (¼, ¼, ¼). Each run begins with a rough one in PBEsol, which in a charged cell gives a BRMIX warning, as it starts from neutral atoms. Every run is a single point at a structure that r²SCAN relaxed in our DFT code, in a cell that a learned potential had quenched. A defect's structure is a minimum from a search about one site. It needn't be the lowest there, nor its charge the stable one. The cell has one defect for about 100 O, and a uniform background cancels any charge. Its O are matched to the perfect film's by the least movement, which also names any vacant site, and a distance from the defect is from the nearest of that site and its H. r²SCAN and LAK are meta-GGAs, and HSE06 is a screened hybrid. A shift is a core electron's binding energy, as XPS sees it, less its element's mean in the perfect cell. An initial-state shift has no hole, and is that of the depth of r²SCAN's 1s level, for the metals too. A shift with the hole comes from the cost in total energy of taking an electron from one atom's O 1s, In 3d, Ga 2p or Zn 2p shell and out of the cell, while the valence electrons relax, without spin, and the atoms and the other core electrons are held. That cost less the 1s level's depth is set against its mean over eight O, or two atoms of that metal, drawn at random from the perfect cell, and the difference is added to the initial-state shift. A defect's cell is aligned with the perfect one on the levels of the half of the atoms that lie furthest from the defect. The atoms described are any hydroxyl's O, the nearest metal to any H on metal and, where electrons are trapped, the nearby metal or pair of metals whose spheres gain most s electrons in r²SCAN. Beside an H, those must also match the metals that hold the electrons in our DFT code. If that leaves no O or no metal, the most changed one is added, which is that within 4 Å whose 1s level the defect moves most, up or down. In, Ga and Zn count as bonded to O within 2.65, 2.35 and 2.5 Å, and to H within 2.45, 2.2 and 2.25, and H to O within 1.3.", "film's_making": "The film is modelled by 8 cubic, periodic and stoichiometric cells of 180 atoms, with no surface and no hydrogen of their own. A learned potential cooled each from a melt, at 10 K/ps from 1,900 to 700 K, at no pressure. r²SCAN relaxed the cells to zero pressure, though a cube keeps a shear stress of about 1 GPa, and aged them: it put a vacancy (neutral, and +2) or a proton at each O, or a hydride beside each metal atom, relaxed, undid that and relaxed again, and kept any form that was over 0.04 eV lower with no O–O or metal–metal bond. A wider search can still find lower ones. A sputtered or ALD film isn't made so, and its structure may differ.", "known_errors": "An initial-state shift can have the wrong sign beside a defect: in our first 450 or so defects, r²SCAN's hole added 0.4 to 1.0 eV at a hydroxyl, and took 0.3 to 1.0 eV from a metal with trapped electrons, 0.2 ± 0.1 from a hydride's metal and 0.1 ± 0.2 from an O beside a vacancy. Beside a charged defect that was alone, with no free carriers, the shifts would be roughly 0.2 eV higher for each positive charge and lower for each negative one, which can be 100% of them, and that isn't added. The few drawn atoms leave the zero of the shifts with a hole unsure by about 0.04 eV, or 8% of a shift of 0.5 eV. In five defects' cells, a cutoff of 600 eV or four k-points moved r²SCAN's shifts by at most 0.01 eV, or 2% of their mean size. Between gases, such shifts were within about 5% of those of PySCF with all electrons, though each metal had only two or three gases. No larger cell was tried, and no second code has repeated a film.", "lab_check": "Against hydroxyls' measured O 1s shifts in eight crystalline hydroxides and oxyhydroxides, r²SCAN's were 14% (0.16 eV) off on average, mostly too small, which passes our bar of 25%. LAK's and HSE06's were 12% off. In amorphous InGaZnO₄, ZnGa₂O₄ and ZnAl₂O₄, seven separations of O 1s from a metal's line, less the same in that metal's own oxide, were 92% (0.23 eV) off in r²SCAN, which misses that bar, though the sources themselves scatter by 0.1 to 0.3 eV. The shifts of metal–metal bonds in GaSe and InSe had the right sign and were 33% too small, but are too few for a test. No shift at a vacancy or a hydride was checked.", "series": "XPS shifts: added H atoms in amorphous In–Ga oxide (In:Ga = 1:1)", "cell": {"name": "cell 2, site 102", "atoms_with_no_defect": "In36 Ga36 O108", "side_Å": 13.21, "film's_density_g/cm³": 6.02}, "charge": "−1", "hydrogen_is": "a hydroxyl", "atoms_within_4_Å_of_the_defect_or_described_below,_by_their_numbers_in_this_cell,_xyz_in_Å": "H 180: 0.00 0.00 0.00; O 83: 0.82 -0.35 0.48; O 122: -1.26 0.49 -0.73; Ga 48: 0.03 -0.91 2.14; In 22: 1.35 -1.89 -1.00; O 110: -1.61 -1.57 1.27; O 74: -0.69 0.87 2.40; In 25: -0.26 0.74 -2.59; In 17: -1.82 1.89 0.69; O 152: 1.70 -0.11 -2.14; In 33: -2.45 -1.29 -0.71; O 81: 0.00 2.87 0.56; In 8: 1.29 1.87 1.87; O 102: -1.07 -1.22 -2.76; O 143: 1.93 -0.04 2.73; In 5: -0.39 -3.61 0.61; O 125: 0.29 2.88 -2.35; O 86: 3.12 2.10 0.87", "about_this_form": ["The perfect film here is a lower form of the cell, to which the search for this defect led, though the drawn atoms are the first form's.", "Its H is bonded as at charge +1, and metals nearby trap the two further electrons. Except in Ga-rich films with no In, such forms nearly always lie over their site's form at +1 in HSE06, even with the Fermi level at the conduction edge."], "atoms": [{"line": "O 1s of atom 83", "is": "a hydroxyl's O", "neighbours_(and_how_many_O_each_metal_has)": "Ga at 1.92 Å (5 O), In at 2.21 Å (4 O), In at 2.65 Å (7 O); H at 1.013 Å", "from_the_defect_Å": 1.01, "in_the_perfect_film": "Ga at 1.94 Å (5 O), In at 2.04 Å (4 O), In at 2.11 Å (5 O)", "moved_from_there_Å": 1.82, "initial-state_shift_in_r²SCAN_eV": 0.07, "of_which_the_change_from_the_perfect_film_eV": -0.15, "shift_with_the_hole_eV": {"r²SCAN": 0.32, "LAK": 0.37, "HSE06": 0.26}}, {"line": "In 3d of atom 5", "is": "a metal with a share of the trapped electrons", "neighbours": "O at 2.11, 2.19, 2.30 and 2.46 Å; nearest metal In at 2.93 Å", "from_the_defect_Å": 3.68, "in_the_perfect_film": "O at 2.05, 2.11, 2.15, 2.18 and 2.27 Å; nearest metal Ga at 3.00 Å", "moved_from_there_Å": 0.33, "s_electrons_gained_in_r²SCAN": 0.16, "initial-state_shift_in_r²SCAN_eV": 0.09, "of_which_the_change_from_the_perfect_film_eV": -0.04, "shift_with_the_hole_eV": {"r²SCAN": -0.61, "LAK": -0.6, "HSE06": -0.68}}, {"line": "In 3d of atom 22", "is": "a metal with a share of the trapped electrons", "neighbours": "O at 2.08, 2.14, 2.19 and 2.21 Å; nearest metal In at 2.93 Å", "from_the_defect_Å": 2.53, "in_the_perfect_film": "O at 2.04, 2.04, 2.07 and 2.09 Å; nearest metal Ga at 3.24 Å", "moved_from_there_Å": 0.32, "s_electrons_gained_in_r²SCAN": 0.05, "initial-state_shift_in_r²SCAN_eV": 0.13, "of_which_the_change_from_the_perfect_film_eV": -0.09, "shift_with_the_hole_eV": {"r²SCAN": -0.45, "LAK": -0.49, "HSE06": -0.5}}], "other_atoms_within_4_Å": {"columns": "the atom (and its neighbours), its distance from the defect in Å, its initial-state shift in r²SCAN, and the change in that from the perfect film, in eV", "rows": ["O 122 (In3) 1.54 -0.32 0.18", "Ga 48 (5 O) 2.33 0.24 0.01", "O 110 (In3Ga) 2.59 -0.34 -0.07", "O 74 (In3Ga) 2.64 0.04 -0.01", "In 25 (6 O) 2.71 -0.38 0.05", "In 17 (5 O) 2.71 0.30 0.21", "O 152 (In2Ga) 2.74 0.07 -0.48", "In 33 (6 O) 2.85 -0.12 0.08", "O 81 (In2Ga) 2.93 0.00 0.07", "In 8 (7 O, was 6 O) 2.94 0.04 -0.04", "O 102 (In3Ga) 3.20 -0.43 0.00", "O 143 (In2Ga2) 3.35 0.08 -0.28", "O 125 (In2Ga2) 3.72 0.43 0.00", "O 86 (In2Ga) 3.86 -0.03 -0.04"]}, "initial-state_shifts_in_r²SCAN_of_the_cell's_107_O_other_than_a_hydroxyl's": {"mean_change_from_the_perfect_film_of_the_9_within_4_Å_eV": -0.07, "greatest_eV": {"here": 0.89, "at_the_same_sites_in_the_perfect_film": 0.89}, "number_over_+0.8_eV": {"here": 3, "at_the_same_sites_in_the_perfect_film": 3}}, "rough_addition_to_the_shifts_beside_the_defect_if_it_were_alone,_with_no_background_or_free_carriers,_as_a_point_charge_in_the_film's_calculated_static_permittivity_eV": -0.2, "mean_seconds_for_one_hole_on_16_vCPUs,_with_the_last_two_starting_from_r²SCAN's_orbitals": {"the start in PBEsol": 301, "r²SCAN": 664, "LAK": 638, "HSE06": 2940}, "run_times": ["r²SCAN ground state, with core levels and field gradients, in VASP, 2 runs (180 to 181 atoms): 596 to 786 s each on 16 vCPUs (AMD EPYC, Intel Xeon).", "single points with a core hole in r²SCAN, then LAK, then HSE06, in VASP, 3 runs (181 atoms): 4,269 to 5,082 s each on 16 vCPUs (AMD EPYC).", "LAK ground state, with core levels and field gradients, in VASP (181 atoms): 1,224 s on 16 vCPUs (Intel Xeon).", "HSE06 ground state, with core levels and field gradients, in VASP (181 atoms): 3,537 s on 16 vCPUs (AMD EPYC)."]}